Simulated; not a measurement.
{"formula": "Sr2ZnRhO6", "space_group": "I4/m", "property": "effective masses", "method": {"name": "r²SCAN without spin–orbit coupling or phonons, as the bare bands' conductivity masses, averaged over each edge's carriers at 300 K", "program": "The DFT code and BoltzTraP2 26.3.1", "known_error": "We have no test on magnets, whose masses depend strongly on the functional."}, "notes": ["A carrier's mass is the harmonic mean over directions.", "The distance to the next band is the least at one k-point, among the states within 0.1 eV of the edge.", "The moments are held in their order, which a real crystal may have lost at 300 K. Another order, even of nearly the same energy, can halve or double a heavy mass.", "The remaining notes are on the crystal's structure and ground state.", "r²SCAN can choose the wrong magnetic order, or give one to a crystal that really has none."], "caution": "Some of these results are doubtful; see the notes after them.", "structure": {"cell": {"a": 5.521, "c": 8.014}, "sites": [["Sr", "4d", 0, 0.5, 0.25], ["Zn", "2a", 0, 0, 0], ["Rh", "2b", 0, 0, 0.5], ["O", "4e", 0, 0, 0.2591], ["O", "8h", 0.2153, 0.2998, 0]], "relaxed_in": "r²SCAN", "starting_structure": "a calculated one from the Open Quantum Materials Database"}, "values": {"electron_mass_mₑ": 1.6, "electron_masses_by_direction_mₑ": {"in the ab plane": 1.1, "along c": 20}, "electron_density_of_states_mass_mₑ": 2.2, "effective_density_of_conduction_states_at_300_K_per_cm3": 8.2e+19, "distance_to_the_next_conduction_band_of_its_spin_eV": 0.24, "hole_mass_mₑ": 2.5, "hole_masses_by_direction_mₑ": {"in the ab plane": 2.4, "along c": 2.8}, "hole_density_of_states_mass_mₑ": 2.4, "effective_density_of_valence_states_at_300_K_per_cm3": 9.6e+19, "distance_to_the_next_valence_band_of_its_spin_eV": 0.16}, "ground_state": {"method": "r²SCAN", "program": "dft", "energy_above_hull_meV_per_atom": 0, "magnetic_order": "antiferromagnetic"}, "notes_on_the_results": {"notes": ["HSE06 puts a band edge in another valley, so the masses may differ from these.", "The gap of these bands, 0.47 eV, is well under HSE06's, 1.27, but HSE06 can overstate the gaps of such compounds, so either may be the nearer.", "The real crystal may be a metal, without these band edges.", "The magnetic cell is twice as large as the crystal's primitive cell. That folds the bands, so the next band can be the same one, brought from another wavevector.", "The remaining notes are on the crystal's structure and ground state.", "Without a U, the gap in r²SCAN of a compound with moments on an open d shell can be several times too narrow.", "The ground state leaves out spin–orbit coupling, which is strong on Rh, and can change or remove the moments, and with them the order and any gap."]}, "run_times": {"this_property": ["r²SCAN single point with band energies, 5 runs (20 atoms, 150 k-points, spin-polarised): from 14 s (bands at 40 k-points) to 42 s (bands at 320 k-points) on 16 vCPUs, summing to 2.6 min.", "BoltzTraP2, band interpolation and Boltzmann transport (20 atoms, 18 bands, 515 irreducible k-points): 8 s on 4 vCPUs (AMD EPYC).", "Together these used 42 vCPU-minutes."]}}